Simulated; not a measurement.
{"formula": "Ni2MnGa", "space_group": "C2/m", "property": "plasma frequency and Fermi velocity", "method": {"name": "r²SCAN", "program": "The DFT code and BoltzTraP2 26.3.1", "known_error": "In our tests on 28 metals, its plasma frequencies missed the measured ones by 13% in the median and were mostly too high, most of all in the magnets Fe and FeSn, at 1.7 and 2.6 times the measured."}, "notes": ["The sums over the Fermi surface are at 300 K, without spin–orbit coupling. The plasma frequency is Drude's, unscreened. All electrons are taken to have one mean free path λ, which isn't calculated. Correlations that make electrons heavier are left out.", "These are the figures of the magnetic order that is given, and can change much with that order.", "The remaining notes are on the crystal's structure and ground state.", "r²SCAN can give a metal moments that are too large, or that the real one lacks, and can choose the wrong order."], "caution": "Some of these results are doubtful; see the notes after them.", "structure": {"cell": {"a": 21.205, "b": 5.497, "c": 4.191, "beta": 101.51}, "sites": [["Ni", "4g", 0, 0.2498, 0], ["Ni", "8j", 0.1002, 0.2501, 0.6744], ["Ni", "8j", 0.1997, 0.2499, 0.2414], ["Mn", "2c", 0, 0, 0.5], ["Mn", "4i", 0.2003, 0, 0.738], ["Mn", "4i", 0.4003, 0, 0.8329], ["Ga", "2d", 0, 0.5, 0.5], ["Ga", "4i", 0.1, 0, 0.1674], ["Ga", "4i", 0.3001, 0, 0.2623]], "relaxed_in": "r²SCAN", "starting_structure": "a calculated one from the Open Quantum Materials Database"}, "values": {"plasma_frequency_eV": 5.54, "rms_fermi_velocity_1e5_m_per_s": 6.61, "resistivity_times_mean_free_path_1e-16_ohm_m2": 12.1, "lowest_plasma_frequency_eV": 5.39, "highest_plasma_frequency_eV": 5.68, "resistivity_times_mean_free_path_along_best_axis_1e-16_ohm_m2": 11.0, "resistivity_times_mean_free_path_along_worst_axis_1e-16_ohm_m2": 13.9, "spin_polarisation_of_current_percent": 83}, "ground_state": {"method": "r²SCAN", "program": "dft", "energy_above_hull_meV_per_atom": 0, "magnetic_order": "ferromagnetic"}, "notes_on_the_results": {"notes": ["The plasma frequency is 5.68 eV at 5° from c, 5.54 at 5° from the normal to the bc plane and 5.39 along b, with a root mean square of 5.54.", "The resistivity times λ is 11.0 × 10⁻¹⁶ Ω m² at 2° from c, 11.8 at 2° from the normal to the bc plane and 13.9 along b, with a harmonic mean of 12.1.", "The mean plasma frequency is 5.30 eV for the majority spin and 1.60 eV for the minority spin, which add in squares. In these sums the two spins have 0.18 and 0.14 states per eV and atom, with root-mean-square velocities of 8.43 and 2.89 × 10⁵ m/s. With one relaxation time, the current's spin polarisation is 83%, in favour of the majority spin.", "A check of the slopes at some points suggests that the interpolation makes the plasma frequency about 4% too low."]}, "run_times": {"this_property": ["r²SCAN single point with band energies, 109 runs (20 atoms, 384 k-points, spin-polarised): from 57 s (bands at 160 k-points) to 2.5 min (bands at 242 k-points) on 16 vCPUs (AMD EPYC), summing to 3.0 h.", "BoltzTraP2, band interpolation and Boltzmann transport, 4 runs (20 atoms): from 10 s (23 bands, 99 irreducible k-points) to 33 s (24 bands, 1,876 irreducible k-points) on 4 vCPUs (AMD EPYC), summing to 80 s.", "BoltzTraP2, band interpolation and Boltzmann transport, 2 runs (20 atoms, 24 bands): 1.9 min (5,279 irreducible k-points) and 16 min (15,282 irreducible k-points) on 32 vCPUs.", "Together these used 58 vCPU-hours."]}}